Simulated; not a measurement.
{"formula": "TlTcHBr6", "space_group": "P1", "property": "magnetic ground state among collinear orders", "method": {"name": "r²SCAN+rVV10", "program": "dft", "known_error": "On insulators without a U in our tests, it told rightly whether a magnet has a net moment or is an antiferromagnet in 124 of 135, missed measured ordered moments by 0.4 μB on average, and gave an order to 9 of 22 that really have none. Its competing phases and elements may have used any of our builds. Put on one zero, their energies agreed within 0.13 meV per atom in nine of ten, but about one magnetic run in fifty ended in another state."}, "notes": ["The moments are spins alone, and a site's is that within a sphere whose radius is about 0.4 of its atom's shortest bond. That holds only a third to three quarters of a 4d or 5d ion's spin.", "A label such as Br1 counts that element's sites, in the structure's order.", "The values with spin–orbit coupling rest on a further run, with no atom moved and the spins started along c. All the others leave it out.", "Without a U, the gap in r²SCAN+rVV10 of a compound with moments on an open d shell can be several times too narrow."], "caution": "Some of these results are doubtful; see the notes after them.", "values": {"magnetic_order": "antiferromagnetic", "kind_of_order_is_decided_in_this_method": true, "net_moment_μB_per_formula_unit": 0.0, "site_moments_μB": {"Tc": [2.11, -2.11], "Br1": [0.06, -0.06], "Br3": [0.05, -0.05], "Br4": [0.05, -0.05], "Br6": [0.05, -0.05]}, "with_spin_orbit": {"sizes_of_spin_moments_μB": {"Tc": 2.1}}, "without_it_on_the_same_k_points": {"sizes_of_spin_moments_μB": {"Tc": 2.11}}, "list_of_orders": [{"order": "the ground state's order (spins opposed in all of the Tc–Tc pairs at 6.49 Å, none at 7.12 Å and all at 7.34 Å)", "energy_meV_per_magnetic_atom": -8.0}, {"order": "spins opposed in all of the Tc–Tc pairs at 6.49 Å, all at 7.12 Å and all at 7.34 Å", "energy_meV_per_magnetic_atom": -7.3}, {"order": "spins opposed in all of the Tc–Tc pairs at 6.49 Å, none at 7.12 Å and none at 7.34 Å", "energy_meV_per_magnetic_atom": -6.2}, {"order": "spins opposed in all of the Tc–Tc pairs at 6.49 Å, all at 7.12 Å and none at 7.34 Å", "energy_meV_per_magnetic_atom": -5.4}, {"order": "parallel spins", "energy_meV_per_magnetic_atom": 0}]}, "structure": {"cell": {"a": 6.481, "b": 7.111, "c": 7.404, "alpha": 60.73, "beta": 78.55, "gamma": 63.76}, "sites": [["Tl", "1a", 0, 0, 0], ["Tc", "1a", 0.1886, 0.215, 0.3736], ["H", "1a", 0.6971, 0.1975, 0.3914], ["Br", "1a", 0.4169, 0.8952, 0.6993], ["Br", "1a", 0.4272, 0.4437, 0.2978], ["Br", "1a", 0.4526, 1.002, 0.1754], ["Br", "1a", 0.9077, 0.4376, 0.5564], ["Br", "1a", 0.9424, 0.9735, 0.4783], ["Br", "1a", 0.9561, 0.5153, 0.0457]], "relaxed_in": "r²SCAN+rVV10", "starting_structure": "a calculated one from the Alexandria database"}, "ground_state": {"method": "r²SCAN+rVV10", "program": "dft", "energy_above_hull_meV_per_atom": 52}, "notes_on_the_results": {"notes": ["By their coarse meshes of k-points, the list's energies can be several meV off.", "The crystal's relaxation moved far from the starting structure.", "The crystal's strongest bonds, judged by their lengths, formed layers before its relaxation, and now form a three-dimensional network.", "Spins are opposed in all of the Tc–Tc pairs at 6.48 Å and in none at 7.11 Å. The spins form alternating (1 0 −1) layers, 4.4 Å apart. With its spins parallel, the net moment is 3.00 μB per formula unit, which counts the spin outside the spheres too.", "This is the lowest state found from 13 collinear starts. The list's distances and energies, per Tc, are from rougher runs with fewer k-points, on the structure relaxed from parallel spins. With the two compared states relaxed and with the full k-points, this state lies 8.0 meV per Tc below parallel spins. The list leaves out further states, from −5.2 up."]}}